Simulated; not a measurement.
{"formula": "Ni14RhGe", "space_group": "Amm2", "property": "relaxed structure and formation energy", "method": {"name": "r²SCAN", "program": "dft", "known_error": "On magnetic metals in our tests, it missed measured formation enthalpies by 0.08 eV per atom and volumes by 2% on average. Its competing phases and elements may have used any of our builds. Put on one zero, their energies agreed within 0.13 meV per atom in nine of ten, but about one magnetic run in fifty ended in another state."}, "notes": ["A learned potential took the relaxation's first steps, and DFT finished it. No distortion of lower symmetry was looked for, except any that an order of spins or orbitals brings, so the crystal may be unstable against one.", "The hull is built from a list of measured and predicted phases of these elements, in the same method. Most of those were relaxed by a learned potential and then loosely by DFT, which in a few left the potential's cell as it was.", "In our tests the cohesive energies of 22 transition metals missed by 0.4 eV per atom on average, and a compound carries its elements' errors in proportion.", "The states at the Fermi level are averaged over about 0.1 eV.", "A label such as Ni1 counts that element's sites, in the structure's order.", "The formation energy is relative to ferromagnetic fcc Ni, fcc Rh and diamond Ge.", "Our list of phases has no other structure of this formula, so none was compared.", "r²SCAN can give a metal moments that are too large, or that the real one lacks, and can choose the wrong order."], "values": {"formation_energy_eV_per_atom": -0.028, "energy_above_hull_meV_per_atom": 52, "cohesive_energy_eV_per_atom": 4.68, "band_gap_eV": 0.0, "states_at_fermi_level_per_eV_per_atom": 1.09, "unenhanced_sommerfeld_coefficient_mJ_per_K2_per_mol_of_atoms": 2.56, "density_g_per_cm3": 9.44, "volume_Å3_per_atom": 10.96, "magnetic_order": "ferromagnetic", "kind_of_order_is_decided_in_this_method": true, "net_moment_μB_per_formula_unit": 10.0, "dimensions_of_bonding": 3, "is_polar": true, "nearest_neighbours_Å": {"Ni–Ni": 2.45, "Rh–Ge": 2.48}, "neighbours": {"Ni1, Ni2 and Ni5": "12 Ni at 2.45 to 2.51 Å [anticuboctahedron]", "Ni3": "11 Ni at 2.45 to 2.53 Å and 1 Rh at 2.53 Å [cuboctahedron]", "Ni4": "11 Ni at 2.48 to 2.52 Å and 1 Ge at 2.50 Å [cuboctahedron]", "Ni6": "8 Ni at 2.47 to 2.53 Å, 2 Rh at 2.48 and 2.51 Å and 2 Ge at 2.49 and 2.50 Å [anticuboctahedron]", "Ni7": "10 Ni at 2.45 to 2.52 Å, 1 Ge at 2.54 Å and 1 Rh at 2.55 Å [cuboctahedron]", "Rh": "2 Ge at 2.48 Å and 10 Ni at 2.48 to 2.55 Å [anticuboctahedron]", "Ge": "2 Rh at 2.48 Å and 10 Ni (2 at 2.49, 4 at 2.50 and 4 at 2.54 Å) [anticuboctahedron]"}, "lowest_mixture_of_other_formulas": [{"formula": "Ni", "share_of_atoms": 0.812}, {"formula": "NiRhGe", "space_group": "Pnma", "share_of_atoms": 0.188, "formation_energy_eV_per_atom": -0.426, "structure_is_from": "OQMD"}], "energy_above_that_mixture_meV_per_atom": 52}, "structure": {"cell": {"a": 8.157, "b": 4.959, "c": 8.673}, "sites": [["Ni", "2a", 0, 0, 0], ["Ni", "2a", 0, 0, 0.4996], ["Ni", "4c", 0.2438, 0, 0.664], ["Ni", "4c", 0.2482, 0, 0.1655], ["Ni", "4d", 0, 0.2495, 0.2491], ["Ni", "4e", 0.5, 0.2486, 0.5792], ["Ni", "8f", 0.244, 0.2487, 0.4165], ["Rh", "2b", 0.5, 0, 0.828], ["Ge", "2b", 0.5, 0, 0.3296]], "relaxed_in": "r²SCAN", "before_relaxation": {"source": "a calculated one from the Alexandria database", "space_group": "Amm2", "cell": {"a": 8.243, "b": 5.013, "c": 8.768}, "sites": [["Ni", "2a", 0, 0, 0], ["Ni", "2a", 0, 0, 0.4989], ["Ni", "4c", 0.2438, 0, 0.6638], ["Ni", "4c", 0.2486, 0, 0.1651], ["Ni", "4d", 0, 0.2487, 0.2494], ["Ni", "4e", 0.5, 0.2481, 0.5792], ["Ni", "8f", 0.244, 0.2492, 0.4164], ["Rh", "2b", 0.5, 0, 0.8285], ["Ge", "2b", 0.5, 0, 0.3292]]}}, "run_times": {"relaxation_and_ground_state": ["The learned potential PET-OMat, first guess at the structure, which DFT may not use (16 atoms): 7 s on 4 vCPUs (AMD EPYC).", "r²SCAN single point, 2 runs (16 atoms): 52 s (48 k-points, spin-polarised) and 55 s (256 k-points, light settings) on 4 vCPUs (Intel Xeon).", "r²SCAN single point, 14 runs (16 atoms): from 14 s to 60 s (both of those: 256 k-points, spin-polarised, light settings) on 16 vCPUs, summing to 8.4 min.", "r²SCAN relaxation, 3 runs (16 atoms): from 23 s (240 k-points, spin-polarised, 5 steps) to 3.0 min (1,296 k-points, spin-polarised, 4 steps) on 16 vCPUs, summing to 3.8 min.", "r²SCAN single point with band energies (16 atoms, 1,296 k-points, bands at 223 k-points, spin-polarised): 80 s on 16 vCPUs (AMD EPYC).", "Together these used 3.7 vCPU-hours."]}}